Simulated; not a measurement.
{"material": "AlN with In on 4.17% of the cation sites and Y on 4.17% of the cation sites, stress-free", "wanted": "its permittivity, stiffness and piezoelectric constants", "series": ["AlN with 2 X on cation sites and 2 Y on cation sites, in a cell of 48 formula units, stress-free: the element X changes", "AlN with 2 In on cation sites and 2 X on cation sites, in a cell of 48 formula units, stress-free: the element X changes", "AlN with n In on cation sites and n Y on cation sites, in a cell of 48 formula units, stress-free: the number n changes"], "method": "Plane-wave PAW DFT in our DFT code, at 0 K, in a neutral periodic cell of 48 formula units, Al44In2Y2N48, with a smooth cutoff centred at 570 eV (510 in HSE06). Structures were searched with the learned potential PET-MAD, and relaxed on the forces of r²SCAN+rVV10. The cations are in one fixed quasi-random arrangement. The cell's a and c are relaxed, and it keeps its hexagonal shape. Values in r²SCAN, PBEsol, LDA and HSE06 are each relaxed again in that functional, on its own lattice. Gaps are between the last filled and the first empty level on four k-points that include Γ, after a search for lower electronic states. Optical permittivities and Born charges are by perturbation theory, on k-points that our DFT code refines. The ions' harmonic response, the stiffness and the Berry phases are by finite differences on the k-point (¼, ¼, ¼), and in HSE06 on those four points.", "definitions": "Permittivities are relative and at fixed strain, stiffnesses are at fixed field, and piezoelectric constants are the proper ones. All are those of one domain, with no part from moving walls, hopping defects or a change of phase. Axis 3 is c, from a cation to the anion that it bonds along c, and the tensors are averaged about it. d33f = e33/C33 and e31f = e31 − e33·C13/C33 are a clamped film's, kt² = e33²/(e33² + ε₀·ε33·C33), and the sound speed is the longitudinal one at open circuit. The effective polar frequency is that at which one vibration with all the Born charges' strength would give the ions' part of the permittivity. The shifts are means along axis 3, for a field or a strain along it, and linearity is tested only there. Coordinations are Hoppe's effective ones.", "known_errors": ["Mean errors of r²SCAN+rVV10 against measurements at room temperature, with marks that were set beforehand: undoped wurtzites' stiffness, 5% on 15 values (mark 10%); undoped wurtzites' piezoelectric constants, 17% on 6 values (mark 20%); undoped wurtzites' static permittivity, 8% on 5 values (mark 15%); AlScN's stiffness, 5% on 14 values (mark 10%) and 8% on 6 changes with doping (mark 50%); AlScN's piezoelectric constants e, 10% on 11 values (mark 20%) and 22% on 2 changes with doping (mark 50%); AlScN's piezoelectric constants d, 13% on 7 values (mark 30%); d33 in wurtzite alloys other than AlScN, 57% on 4 values (mark 30%), which misses; their gain in d33, 37% on 6 changes with doping (mark 50%); AlN alloys' coupling, 36% on 7 values (mark 30%) and 65% on 2 changes with doping (mark 50%), which misses; AlN alloys' sound speed, 6% on 5 values (mark 7%) and 20% on 3 changes with doping (mark 50%); AlN alloys' static permittivity, 19% on 8 values (mark 20%); wurtzites' optical permittivity, 12% on 11 values (mark 10%) and 37% on 5 changes with doping (mark 50%), which misses.", "For AlN and its alloys alone, the sizes were off by these amounts: static permittivity −35 to +15% (9 values); constants e −13 to +24% (14 values); constants d −22 to +28% (9 values); coupling −4 to +94% (7 values); stiffness −16 to +14% (19 values); optical permittivity −6 to −3% (3 values).", "Most alloys' measured values are films' or resonators', and laboratories differ by up to about half, so that error may not all be the method's. Strained films, GaN's piezoelectric constants and hosts other than AlN, GaN and ZnO weren't checked against measurements.", "Against denser k-meshes, in three alloys, the semilocal permittivities, stiffnesses and e33 moved by 0.2% at most, and the shears' e by under 2%.", "In 8 polar cells VASP, along our DFT code's patterns of shifts, differed on average by 12.6% in the ions' part of ε33, 1.2% in e33 and 0.3% in C33.", "In 12 nitride alloys, the standard deviation between two or three quasi-random arrangements was 0 to 8% in e33, 1 to 12% in d33f and 0 to 5% in ε33."], "phases": {"wurtzite": {"static_permittivity_33": {"r²SCAN+rVV10": 9.81, "r²SCAN": 9.84, "PBEsol": 10.49, "LDA": 10.21, "HSE06": 9.78}, "static_permittivity_11": {"r²SCAN+rVV10": 8.26, "r²SCAN": 8.29, "PBEsol": 8.79, "LDA": 8.58, "HSE06": 8.19}, "optical_permittivity_33": {"r²SCAN+rVV10": 4.6, "r²SCAN": 4.58, "PBEsol": 5.02, "LDA": 4.91, "HSE06": 4.49}, "optical_permittivity_11": {"r²SCAN+rVV10": 4.43, "r²SCAN": 4.41, "PBEsol": 4.81, "LDA": 4.72, "HSE06": 4.33}, "e33_C_per_m2": {"r²SCAN+rVV10": 1.56, "r²SCAN": 1.51, "PBEsol": 1.63, "LDA": 1.7, "HSE06": 1.58}, "e31_C_per_m2": {"r²SCAN+rVV10": -0.62, "r²SCAN": -0.6, "PBEsol": -0.66, "LDA": -0.68, "HSE06": -0.62}, "e15_C_per_m2": {"r²SCAN+rVV10": -0.34, "r²SCAN": -0.33, "PBEsol": -0.36, "LDA": -0.38, "HSE06": -0.34}, "d33_pm_per_V": {"r²SCAN+rVV10": 6.1, "r²SCAN": 5.9, "PBEsol": 7.1, "LDA": 7.1, "HSE06": 6.2}, "d31_pm_per_V": {"r²SCAN+rVV10": -2.5, "r²SCAN": -2.4, "PBEsol": -3.0, "LDA": -3.0, "HSE06": -2.6}, "d15_pm_per_V": {"r²SCAN+rVV10": -3.1, "r²SCAN": -3.0, "PBEsol": -3.6, "LDA": -3.7, "HSE06": -3.1}, "d33f_pm_per_V": {"r²SCAN+rVV10": 4.46, "r²SCAN": 4.33, "PBEsol": 5.05, "LDA": 5.01, "HSE06": 4.55}, "e31f_C_per_m2": {"r²SCAN+rVV10": -1.12, "r²SCAN": -1.07, "PBEsol": -1.21, "LDA": -1.27, "HSE06": -1.14}, "thickness_coupling_kt2_percent": {"r²SCAN+rVV10": 7.4, "r²SCAN": 7.0, "PBEsol": 8.2, "LDA": 8.6, "HSE06": 7.7}, "C33_GPa": {"r²SCAN+rVV10": 350, "r²SCAN": 350, "PBEsol": 323, "LDA": 338, "HSE06": 347}, "C11_GPa": {"r²SCAN+rVV10": 370, "r²SCAN": 369, "PBEsol": 345, "LDA": 361, "HSE06": 371}, "C12_GPa": {"r²SCAN+rVV10": 140, "r²SCAN": 137, "PBEsol": 135, "LDA": 143, "HSE06": 140}, "C13_GPa": {"r²SCAN+rVV10": 112, "r²SCAN": 109, "PBEsol": 110, "LDA": 117, "HSE06": 113}, "C44_GPa": {"r²SCAN+rVV10": 110, "r²SCAN": 111, "PBEsol": 101, "LDA": 105, "HSE06": 111}, "sound_speed_along_c_km_per_s": {"r²SCAN+rVV10": 10.22, "r²SCAN": 10.21, "PBEsol": 9.88, "LDA": 10.02, "HSE06": 10.19}, "gap_eV": {"r²SCAN+rVV10": 4.11, "r²SCAN": 4.13, "PBEsol": 3.46, "LDA": 3.69, "HSE06": 4.93}, "lattice_constants_A": {"r²SCAN+rVV10": [3.152, 5.029], "r²SCAN": [3.156, 5.037], "PBEsol": [3.16, 5.037], "LDA": [3.135, 4.997], "HSE06": [3.153, 5.024]}, "what_explains_them_in_r²SCAN+rVV10": {"c_over_a": 1.595, "mean_u": 0.3828, "least_and_most_buckling_of_a_column_A": [0.42, 0.65], "volume_per_cation_site_A3": 21.64, "density_g_per_cm3": 3.624, "by_element": {"Al": {"coordination": 4.0, "bond_A": 1.897, "bader_charge_e": 2.5, "born_charge_11_33_e": [2.55, 2.7], "shift_against_N_pm_per_MV_per_cm": 0.22, "shift_against_N_pm_per_percent_of_strain": 0.88}, "In": {"coordination": 4.0, "bond_A": 2.114, "bader_charge_e": 1.54, "born_charge_11_33_e": [2.64, 2.76], "shift_against_N_pm_per_MV_per_cm": 0.29, "shift_against_N_pm_per_percent_of_strain": 1.88}, "Y": {"coordination": 4.0, "bond_A": 2.183, "bader_charge_e": 1.98, "born_charge_11_33_e": [3.16, 3.38], "shift_against_N_pm_per_MV_per_cm": 0.37, "shift_against_N_pm_per_percent_of_strain": 2.59}, "N": {"coordination": 3.9, "bond_A": 1.905, "bader_charge_e": -2.44, "born_charge_11_33_e": [-2.58, -2.73]}}, "largest_shear_stress_that_the_held_shape_leaves_GPa": 0.3, "effective_polar_frequency_11_33_per_cm": [646, 586], "ions'_part_of_the_permittivity_33": {"linear": 5.21, "between fields of ±1 MV/cm": 5.21}, "with_the_ions_clamped": {"e33_C_per_m2": -0.47, "C33_GPa": 449}, "ions'_part_of_e33_C_per_m2": {"linear": 2.03, "between strains of ±0.5%": 2.03}}}}, "changes": {"from": "AlN, stress-free", "the wurtzite phase's static permittivity along c": {"r²SCAN+rVV10": 0.66, "r²SCAN": 0.67, "PBEsol": 0.7, "LDA": 0.68, "HSE06": 0.63, "methods_agree_on_the_sign": "yes"}, "the wurtzite phase's e33, in C/m²": {"r²SCAN+rVV10": 0.05, "r²SCAN": 0.05, "PBEsol": 0.04, "LDA": 0.06, "HSE06": 0.05, "methods_agree_on_the_sign": "yes"}, "the wurtzite phase's d33 with its plane clamped, in pm/V": {"r²SCAN+rVV10": 0.54, "r²SCAN": 0.52, "PBEsol": 0.57, "LDA": 0.58, "HSE06": 0.53, "methods_agree_on_the_sign": "yes"}, "the wurtzite phase's thickness coupling kt², in %": {"r²SCAN+rVV10": 0.6, "r²SCAN": 0.6, "PBEsol": 0.6, "LDA": 0.7, "HSE06": 0.6, "methods_agree_on_the_sign": "yes"}, "the wurtzite phase's C33, in GPa": {"r²SCAN+rVV10": -34, "r²SCAN": -34, "PBEsol": -31, "LDA": -33, "HSE06": -34, "methods_agree_on_the_sign": "yes"}}, "r²SCAN+rVV10_structure_of_the_wurtzite_phase": {"cell_A": [[9.457, 0.0, 0.0], [0.0, 10.92, 0.0], [0.0, 0.0, 10.058]], "fractional_positions": {"Al": "0.9992 0.0020 0.0000; 0.1653 0.2499 0.9995; 0.0018 0.1664 0.2504; 0.1584 0.4145 0.2459; 0.9947 0.9995 0.5005; 0.1595 0.2498 0.4998; 0.9998 0.1667 0.7494; 0.1612 0.4173 0.7560; 0.9980 0.5008 0.9999; 0.1641 0.7502 0.0008; 0.0036 0.6680 0.2498; 0.1619 0.9171 0.2454; 0.9941 0.4980 0.5004; 0.1612 0.7548 0.5000; 0.0011 0.6658 0.7498; 0.1627 0.9166 0.7554; 0.3321 0.0008 0.0007; 0.5004 0.2460 0.0045; 0.3300 0.1699 0.2470; 0.5076 0.4061 0.2458; 0.5079 0.2444 0.4951; 0.3311 0.1642 0.7536; 0.3307 0.5018 0.0083; 0.4953 0.7537 0.9949; 0.3283 0.6781 0.2472; 0.4986 0.9218 0.2453; 0.5032 0.7554 0.5076; 0.3278 0.6717 0.7553; 0.5013 0.9181 0.7551; 0.6685 0.0005 0.9996; 0.8343 0.2488 0.0000; 0.6700 0.1632 0.2494; 0.8368 0.4097 0.2505; 0.6735 0.9977 0.4997; 0.8338 0.2484 0.4990; 0.6689 0.1618 0.7494; 0.8378 0.4146 0.7510; 0.6699 0.4949 0.9999; 0.8395 0.7535 0.9957; 0.8393 0.9208 0.2489; 0.6766 0.4971 0.5045; 0.8354 0.7501 0.5071; 0.6698 0.6691 0.7516; 0.8352 0.9178 0.7508", "In": "0.3323 0.0004 0.4977; 0.4982 0.4133 0.7528", "Y": "0.3333 0.5007 0.4841; 0.6659 0.6682 0.2448", "N": "0.0010 0.0048 0.1882; 0.1647 0.2505 0.1873; 0.9980 0.1631 0.4412; 0.1402 0.4061 0.4309; 0.0001 0.0011 0.6910; 0.1668 0.2510 0.6920; 0.0001 0.1670 0.9388; 0.1653 0.4170 0.9467; 0.9964 0.5020 0.1887; 0.1633 0.7512 0.1882; 0.9987 0.6642 0.4421; 0.1466 0.9129 0.4328; 0.9994 0.4995 0.6911; 0.1638 0.7535 0.6909; 0.0013 0.6655 0.9381; 0.1646 0.9167 0.9446; 0.3294 0.0036 0.1932; 0.5010 0.2415 0.1915; 0.3314 0.1860 0.4342; 0.5286 0.4046 0.4346; 0.3308 0.9974 0.7094; 0.4999 0.2301 0.6835; 0.3327 0.1680 0.9429; 0.4970 0.4150 0.9633; 0.3340 0.5017 0.2054; 0.4787 0.7643 0.1781; 0.3339 0.6956 0.4343; 0.5193 0.9122 0.4335; 0.3145 0.5098 0.7020; 0.4983 0.7514 0.6986; 0.3303 0.6671 0.9440; 0.5010 0.9203 0.9422; 0.6696 0.9987 0.1885; 0.8365 0.2456 0.1903; 0.6723 0.1608 0.4389; 0.8348 0.4138 0.4403; 0.6684 0.9966 0.6904; 0.8329 0.2488 0.6899; 0.6672 0.1669 0.9399; 0.8355 0.4141 0.9392; 0.6721 0.4777 0.1836; 0.8562 0.7625 0.1818; 0.6672 0.6654 0.4649; 0.8345 0.9133 0.4404; 0.6829 0.5056 0.6923; 0.8367 0.7523 0.6963; 0.6673 0.6665 0.9480; 0.8342 0.9193 0.9388"}}, "run_times": ["one phase's search with PET-MAD, and its r²SCAN+rVV10 relaxations in our DFT code, 2 runs (96 atoms): 186 to 248 s each on 8 vCPUs (Intel Xeon).", "r²SCAN+rVV10 relaxations and responses to fields and strains, for 1 phase, in our DFT code (96 atoms): 484 s on 16 vCPUs (AMD EPYC).", "the phases relaxed again in r²SCAN, in our DFT code, with steps from PET-MAD (96 atoms): 51 s on 8 vCPUs (Intel Xeon).", "r²SCAN relaxations and responses to fields and strains, for 1 phase, in our DFT code (96 atoms): 756 s on 16 vCPUs (Intel Xeon).", "the phases relaxed again in PBEsol, in our DFT code, with steps from PET-MAD (96 atoms): 52 s on 8 vCPUs (Intel Xeon).", "PBEsol relaxations and responses to fields and strains, for 1 phase, in our DFT code (96 atoms): 330 s on 16 vCPUs (AMD EPYC).", "the phases relaxed again in LDA, in our DFT code, with steps from PET-MAD (96 atoms): 60 s on 8 vCPUs (Intel Xeon).", "LDA relaxations and responses to fields and strains, for 1 phase, in our DFT code (96 atoms): 496 s on 16 vCPUs (Intel Xeon).", "HSE06 relaxations and responses to fields and strains, for 1 phase, in our DFT code (96 atoms): 10,205 s on 16 vCPUs (Intel Xeon)."]}